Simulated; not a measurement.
{"formula": "CaZrO3", "space_group": "R-3", "property": "surface energy and band edges", "of": {"face": "(0 0 0 1)", "termination": "Ca, with 3 O at 0.94 Å beneath it as cut"}, "method": {"name": "r²SCAN on a slab, with HSE06 for the band edges that are marked so", "program": "dft", "known_error": "In our tests on ten faces, ionisation energies were on average 0.4 eV off in HSE06 and 0.8 in r²SCAN, and up to 1.1 and 1.7 too low (MgO), and seven faces' affinities 0.3 and 0.4 eV off on average, and up to 0.9 and 1.2; the surface energy is untested."}, "notes": ["The cut breaks 22.3 Ca–O (2.43 Å) bonds per nm², for the two new faces together.", "The slab is bare and stoichiometric. A learned potential (PET-OMat) chose its cut and starting positions, from which r²SCAN relaxed it, with its middle held. A reconstruction may have been missed.", "The remaining notes are on the crystal's structure and ground state.", "The gap in r²SCAN is typically 20 to 30% too narrow, by our tests."], "structure": {"cell": {"a": 5.58, "c": 15.2}, "sites": [["Ca", "6c", 0, 0, 0.1387], ["Zr", "6c", 0, 0, 0.3514], ["O", "18f", 0.0214, 0.3903, 0.923]], "relaxed_in": "r²SCAN", "starting_structure": "a calculated one from the Open Quantum Materials Database", "slab": {"atoms": 40, "thickness_A": 20.3, "surface_cell": {"a": 5.58, "b": 5.58, "gamma": 120.0}}}, "values": {"surface_energy_J_per_m2": 0.99, "ionisation_energy_eV": 4.45, "electron_affinity_eV": -0.94, "ionisation_energy_hse06_eV": 5.16, "electron_affinity_hse06_eV": -1.37, "tensile_surface_stress_averaged_over_directions_N_per_m": -0.6, "outer_atoms_move_out_from_slab_middle_A": {"Ca": -0.34}}, "ground_state": {"method": "r²SCAN", "program": "dft", "energy_above_hull_meV_per_atom": 17, "magnetic_order": "none"}, "notes_on_the_results": {"notes": ["The slab's lowest empty level lies 1.3 eV below the crystal's conduction band. It isn't counted as a state of the face, since it is bound by under 0.7 eV, if at all, and so probably spreads into the vacuum.", "The remaining notes are on the crystal's structure and ground state.", "The crystal lies 17 meV per atom above another structure of this formula, a measured one (COD 1532747) in space group Pnma."]}, "run_times": {"this_property": ["The learned potential PET-OMat, first guess at the structure, which DFT may not use (10 atoms): 9 s on 4 vCPUs (AMD EPYC).", "The learned potential PET-OMat, screening and relaxations of candidate slabs, 3 runs (at most 128 atoms): from 47 s (1 face) to 9.0 min (14 faces) on 16 vCPUs, summing to 11 min.", "r²SCAN relaxation in a fixed cell, 6 runs (cell with vacuum): from 11 s (40 atoms, 9 k-points, 3 steps) to 25 s (40 atoms, 6 k-points, 6 steps) on 16 vCPUs, summing to 97 s.", "r²SCAN single point, 7 runs: from 6 s (10 atoms, 80 k-points) to 18 s (30 atoms, 6 k-points, cell with vacuum) on 4 vCPUs (AMD EPYC), summing to 75 s.", "r²SCAN single point, 5 runs (cell with vacuum): from 10 s (30 atoms, 16 k-points) to 27 s (60 atoms, 12 k-points) on 16 vCPUs, summing to 80 s.", "r²SCAN single point with band energies, 3 runs (cell with vacuum): from 17 s (40 atoms, 16 k-points, bands at 14 k-points) to 60 s (60 atoms, 12 k-points, bands at 29 k-points) on 16 vCPUs (AMD EPYC), summing to 2.0 min.", "r²SCAN single point with band energies, 2 runs (10 atoms, bands at 1 k-point): 3 s (50 k-points) and 4 s (4×4×4 k-mesh) on 4 vCPUs (AMD EPYC).", "HSE06 single point with band energies (10 atoms, 50 k-points, bands at 3 k-points): 11 s on 16 vCPUs (AMD EPYC).", "HSE06 single point, 3 runs (cell with vacuum): from 27 s (30 atoms, 9 k-points) to 43 s (40 atoms, 6 k-points) on 16 vCPUs (AMD EPYC), summing to 97 s.", "Together these used 4.8 vCPU-hours.", "These runs were for 3 cuts of its faces together."]}}